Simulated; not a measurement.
{"formula": "Ca2Ni4RuGe3", "space_group": "P-4m2", "property": "magnetocrystalline anisotropy and orbital moments", "method": {"name": "r²SCAN with spin–orbit coupling, in the projected form, by second variation, summed by tetrahedra, without the spins' canting", "program": "dft", "known_error": "On 20 ferromagnetic metals in our tests, given their measured structures and orders, it had the measured easy direction for 16 and the anisotropy constant within a factor of two for 10, but another order can reverse its sign. r²SCAN has no unique form for spins that can tilt. On 60 random magnets with small cells, in the DFT code but with smearing, older PAW data and coarser k-meshes, the spin–orbit part in its multicollinear form, which we trust less, differed from the projected form's by a median of 21%, and had the other sign for 6."}, "notes": ["The anisotropy is for 0 K, and includes the dipolar energy. We haven't tested the orbital moments against measurements.", "An element's sites are numbered as they come in the structure.", "The remaining notes are on the crystal's structure and ground state.", "r²SCAN can give a metal moments that are too large, or that the real one lacks, and can choose the wrong order."], "caution": "The crystal's structure or ground state is in some doubt; see the notes after the results.", "structure": {"cell": {"a": 4.011, "c": 9.92}, "sites": [["Ca", "2g", 0, 0.5, 0.2481], ["Ni", "1a", 0, 0, 0], ["Ni", "1b", 0.5, 0.5, 0], ["Ni", "2g", 0, 0.5, 0.6335], ["Ru", "1c", 0.5, 0.5, 0.5], ["Ge", "1d", 0, 0, 0.5], ["Ge", "2g", 0, 0.5, 0.8727]], "relaxed_in": "r²SCAN", "starting_structure": "a calculated one from the Alexandria database"}, "values": {"anisotropy_constant_MJ_per_m3": -0.59, "anisotropy_energy_meV_per_magnetic_atom": -0.59, "easy_plane_at_right_angles_to": "c", "direction_is_clear_of_the_k_point_error": true, "orbital_moments_μB": {"spins along c": {"Ni3": 0.018, "Ru": 0.031, "Ge1": -0.003}, "spins along a": {"Ni3": 0.023, "Ru": 0.042, "Ge1": -0.001}}}, "ground_state": {"method": "r²SCAN", "program": "dft", "energy_above_hull_meV_per_atom": 74, "magnetic_order": "antiferromagnetic"}, "notes_on_the_results": {"notes": ["In the calculated order, spins are parallel out to 8.97 Å, and opposed in all of the Ru–Ru pairs at 9.92 Å and in all at 10.70 Å. The real crystal's pattern can be another.", "Spin–orbit coupling is added to the collinear state by second variation. In r²SCAN the spin moments within atomic spheres are Ni3 ±0.34, Ru ±0.98 μB. The magnetic atoms are taken to be those of Ru.", "The spins lie in the plane at right angles to c. Along c they cost 0.59 meV per magnetic atom more, so K = −0.59 MJ/m³.", "In meV per magnetic atom, the energy along a less that along c is made of −0.58 from spin–orbit coupling in second variation with smearing, +0.00 from removing the smearing and −0.01 from the dipolar fields between the atoms (without a sample's shape). Half the change in each element's spin–orbit energy is Ca +0.00, Ni −0.12, Ru −0.49, Ge +0.05. That splits what two elements cause together equally between them, and would add up to the first part if second order were exact.", "Orbital moments are means over a site's atoms, projected on orthogonalised (Löwdin) atomic orbitals, in second variation, and positive where parallel to the atom's spin.", "The dipolar part is summed over the spin density of the run without spin–orbit coupling. It leaves out each atom's field on itself, taking an atom to be all the points that lie nearest to it.", "In its projected form, r²SCAN sees the spin density only along the direction that is being tested, so a tilt of the spins away from that direction has no exchange field. Symmetry lets the spins cant when they lie along some of these directions. The projected form leaves out the energy of that canting, which can exceed the whole anisotropy, and reverse its sign.", "The finest k-mesh has 1,296 points. The directions' energies are summed on it by tetrahedra, which have no smearing but converge more slowly with the k-mesh. The density, the spin and orbital moments and the elements' shares have a Gaussian smearing of 0.1 eV. The PAW data and the cutoff, of 528 eV, are the defaults of the DFT code.", "The remaining notes are on the crystal's structure and ground state.", "The ground state leaves out spin–orbit coupling, which is strong on Ru, and can change or remove the moments, and with them the order and any gap."]}, "run_times": {"this_property": ["r²SCAN single point (20 atoms, 162 k-points, spin-polarised): 74 s on 8 vCPUs (Intel Xeon).", "NumPy and SciPy, dipolar sum over the spin density: 12 s on 8 vCPUs (Intel Xeon).", "r²SCAN single point with force-theorem magnetic anisotropy, continued from the converged state, 2 runs (20 atoms, 162 k-points, spin-polarised): 4.0 min and 12 min (1,296-point k-mesh for the non-self-consistent bands) on 8 vCPUs (Intel Xeon).", "Together these used 2.4 vCPU-hours."]}}